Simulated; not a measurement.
{"formula": "FeC6H2O4N2·2H2O", "space_group": "P-1", "property": "band gap and magnetic moments under pressure", "method": {"name": "r²SCAN+rVV10, from cells of slightly less and more volume with the shape and atoms relaxed, at 0 K", "program": "dft", "known_error": "In our tests of r²SCAN on nine mostly stiff crystals without moments, the gap's dE/d ln V was on average 1.0 eV from the measured one and its dE/dP 7 meV per GPa, though a soft crystal's error per GPa can be many times that, and those tests say nothing of a magnet's slopes."}, "notes": ["Its molecules, chains or layers are only weakly bound to one another, so the modulus, and any slope per GPa, is rough.", "The remaining notes are on the crystal's structure and ground state.", "Without a U, the gap in r²SCAN+rVV10 of a compound with moments on an open d shell can be several times too narrow.", "r²SCAN+rVV10 can choose the wrong magnetic order, or give one to a crystal that really has none."], "structure": {"cell": {"a": 4.98, "b": 6.353, "c": 6.96, "alpha": 99.25, "beta": 103.41, "gamma": 111.9}, "sites": [["Fe", "1a", 0, 0, 0], ["C", "2i", 0.0964, 0.875, 0.3841], ["C", "2i", 0.1072, 0.8574, 0.5809], ["C", "2i", 0.2172, 0.7448, 0.2549], ["O", "2i", 0.1936, 0.7762, 0.0751], ["O", "2i", 0.3356, 0.6231, 0.328], ["O", "2i", 0.4326, 0.2899, 0.125], ["N", "2i", 0.0126, 0.9833, 0.6994], ["H", "2i", 0.2004, 0.7451, 0.6443], ["H", "2i", 0.4207, 0.6856, 0.9508], ["H", "2i", 0.4298, 0.4375, 0.1955]], "relaxed_in": "r²SCAN+rVV10", "starting_structure": "a measured one from the Crystallography Open Database"}, "values": {"gap_slope_with_pressure_meV_per_GPa": -62.0, "gap_slope_with_log_volume_eV": 1.19, "least_direct_gap_slope_with_log_volume_eV": 1.19, "log_moment_slope_with_log_volume": -0.03, "hydrostatic_bulk_modulus_GPa": 19.2}, "ground_state": {"method": "r²SCAN+rVV10", "program": "dft", "energy_above_hull_meV_per_atom": 147, "band_gap_eV": 0.29, "magnetic_order": "antiferromagnetic"}, "notes_on_the_results": {"notes": ["With 1% less and more volume (steps of 0.01 in ln V), and the shape and atoms relaxed, in the same magnetic order, the pressure changes by +0.20 and −0.18 GPa, which is a bulk modulus of 19.2 GPa. Each 1% of volume changes a by 0.37%, b by 0.21% and c by 0.04%, and the angles too.", "The r²SCAN+rVV10 gap changes by −12 meV when squeezed and by +12 meV when stretched, so dE/d ln V is 1.19 eV and dE/dP is −62.0 meV per GPa.", "The gap stays direct, so the least direct gap has nearly the same slope.", "The integral of the spin density's size, which is 0.22 μB per atom, changes by +0.03% when squeezed and by −0.03% when stretched, so d ln m/d ln V is −0.03.", "The remaining notes are on the crystal's structure and ground state.", "Its volume ends 8% smaller than in the measured structure from which it began. The calculation leaves out thermal and zero-point expansion."]}, "run_times": {"this_property": ["r²SCAN+rVV10 relaxation in a fixed cell, 11 runs (42 atoms, 120 k-points, spin-polarised): from 27 s (1 step) to 87 s (7 steps) on 16 vCPUs (AMD EPYC), summing to 12 min.", "r²SCAN+rVV10 single point with band energies, 3 runs (42 atoms, 120 k-points, bands at 203 k-points, spin-polarised): 46 to 55 s each on 16 vCPUs (AMD EPYC), summing to 2.5 min.", "Together these used 3.8 vCPU-hours."]}}